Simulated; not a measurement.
{"formula": "Ti4CrRh3", "space_group": "P4/mmm", "property": "magnetic ordering temperature, exchange couplings and magnons", "method": {"name": "r²SCAN linear response, with a classical Monte Carlo", "program": "The DFT code and UppASD 6.0.2"}, "notes": ["The spins are turned slightly, with all the electrons free to relax, and the energy is mapped on E = −Σ J e·e over pairs of unit vectors, so a positive J favours parallel spins.", "The Curie–Weiss temperature is much rougher than an ordering temperature, and can have the wrong sign where couplings compete.", "A coupling's neighbours are the number of such pairs that an atom of its first site has, on average.", "An element's sites are numbered as they come in the structure.", "The remaining notes are on the crystal's structure and ground state.", "r²SCAN puts the magnetic metals Cr, Fe and Co too low in energy beside many of their compounds, so one that has been made can seem unstable, most of all where that element is among its competing phases.", "r²SCAN can give a metal moments that are too large, or that the real one lacks, and can choose the wrong order."], "caution": "Some of these results are doubtful; see the notes after them.", "structure": {"cell": {"a": 3.085, "c": 12.2}, "sites": [["Ti", "2g", 0, 0, 0.1186], ["Ti", "2g", 0, 0, 0.3737], ["Cr", "1c", 0.5, 0.5, 0], ["Rh", "1d", 0.5, 0.5, 0.5], ["Rh", "2h", 0.5, 0.5, 0.2525]], "relaxed_in": "r²SCAN", "starting_structure": "a guess, made by putting other elements into a known structure and scaling its cell"}, "values": {"curie_temperature_K": 400, "mean_field_temperature_K": 657, "curie_weiss_temperature_K": 657, "model_keeps_the_order": true, "magnon_bandwidth_meV": 435, "mean_spins_by_hirshfeld_partitioning_μB": {"Cr": 1.19}, "chief_couplings": [{"pair": "Cr–Cr", "distance_Å": 3.09, "neighbours": 4, "J_meV": 31.8}, {"pair": "Cr–Cr", "distance_Å": 4.36, "neighbours": 4, "J_meV": 8.0}, {"pair": "Cr–Cr", "distance_Å": 6.17, "neighbours": 4, "J_meV": 1.9}, {"pair": "Cr–Cr", "distance_Å": 12.58, "neighbours": 8, "J_meV": 0.26}]}, "ground_state": {"method": "r²SCAN", "program": "dft", "energy_above_hull_meV_per_atom": 32, "magnetic_order": "ferromagnetic", "kind_of_order_is_decided_in_this_method": false}, "notes_on_the_results": {"notes": ["In this calculation it is a metal. The moment on Ti1 (0.33 μB) counts as induced, and not as a spin. Induced moments are by Hirshfeld's partitioning. The spins of Cr are given the atoms' own moments, by Hirshfeld's partitioning, since the DFT code's figure for the moment that turns with each is much smaller, or of the other sign. The magnons depend on that choice, and are rough.", "All of one atom's couplings add up to: Cr +170 meV. The model fades them out between 12 and 24 Å, and each sum is of the faded ones, though the chief couplings are given whole.", "In the model this order is stable against every small turn, so no spiral, canting or other order lies lower.", "Moments this small change their size as they turn, which the model leaves out, so the temperatures may be wrong by a factor of two or more.", "The magnons are from linear spin-wave theory without anisotropy, and the stiffness D of ħω = Dq² is 1620 meV Å², the geometric mean of three principal values that run from 810 to 2300. That is an exchange stiffness A of 2.6 pJ/m. The stiffness is for the crystal's own net moment, which is 0.38 times the sum of the model's spins. With the two so far apart, neither stiffness is given as a value. The higher magnons would be broadened by the electrons' spin flips. The model holds these small moments at a fixed size, so its magnons may be far off.", "The response is on a k-mesh of 784 points, with a smearing of 0.1 eV.", "A metal's distant couplings converge slowly. In our test on 142 metals of up to 16 atoms, by the force theorem, a k-mesh 1.5 times as fine, with the couplings faded out by 36 Å, changed the mean-field temperature by a median 1%. It changed those stiffnesses and magnon speeds that we would give as values by a median 3%, and one in ten by over 14%, and it reversed the order's stability against small turns in 9 of the metals.", "The remaining notes are on the crystal's structure and ground state.", "The magnetic order is undecided, since the lowest states are too close to rank with confidence."]}, "run_times": {"this_property": ["r²SCAN single point (8 atoms, 144 k-points, spin-polarised, light settings): 9 s on 4 vCPUs (AMD EPYC).", "r²SCAN single point with exchange couplings (8 atoms, 784 k-points, spin-polarised): 17 min on 4 vCPUs (Intel Xeon).", "UppASD, classical Heisenberg Monte Carlo temperature scan with the model's ground state and spin waves (1 spin and 229 couplings per cell, supercells of some thousands of spins): 3.6 min on 2 vCPUs (Intel Xeon).", "Together these used 75 vCPU-minutes."]}}